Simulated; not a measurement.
{"formula": "NaCuNi2F8", "space_group": "Cmmm", "property": "magnetic ground state among collinear orders", "method": {"name": "r²SCAN+U (U = 2.4 eV on Ni)", "program": "dft", "known_error": "On oxides and halides with a U in our tests, it told rightly whether a magnet has a net moment or is an antiferromagnet in 158 of 184, missed measured ordered moments by 0.3 μB on average, and gave an order to 10 of 11 that really have none. Its competing phases and elements may have used any of our builds. Put on one zero, their energies agreed within 0.13 meV per atom in nine of ten, but about one magnetic run in fifty ended in another state."}, "notes": ["The moments are spins alone, and a site's is that within a sphere whose radius is about 0.4 of its atom's shortest bond.", "A label such as F2 counts that element's sites, in the structure's order."], "caution": "Some of these results are doubtful; see the notes after them.", "values": {"magnetic_order": "antiferromagnetic", "kind_of_order_is_decided_in_this_method": true, "net_moment_μB_per_formula_unit": 0.0, "site_moments_μB": {"Cu": [1.15, -1.15], "Ni": [1.68, -1.68], "F2": [0.06, -0.06], "F3": [0.09, -0.09]}, "list_of_orders": [{"order": "the ground state's order (spins opposed in half of the Ni–Ni pairs at 3.13 Å, all of the Cu–Ni pairs at 3.64 Å, all at 3.67 Å and none of the Cu–Cu pairs at 4.73 Å)", "energy_meV_per_magnetic_atom": -108}, {"order": "Cu opposed to Ni (spins opposed in none of the Ni–Ni pairs at 3.13 Å, all of the Cu–Ni pairs at 3.64 Å, all at 3.67 Å and none of the Cu–Cu pairs at 4.73 Å)", "energy_meV_per_magnetic_atom": -106}, {"order": "spins opposed in half of the Ni–Ni pairs at 3.13 Å, all of the Cu–Ni pairs at 3.64 Å, none at 3.67 Å and all of the Cu–Cu pairs at 4.73 Å", "energy_meV_per_magnetic_atom": -76}, {"order": "spins opposed in all of the Ni–Ni pairs at 3.13 Å, half of the Cu–Ni pairs at 3.64 Å, half at 3.67 Å and all of the Cu–Cu pairs at 4.73 Å", "energy_meV_per_magnetic_atom": -61}, {"order": "parallel spins", "energy_meV_per_magnetic_atom": 0}]}, "structure": {"cell": {"a": 6.565, "b": 6.679, "c": 6.217}, "sites": [["Na", "2a", 0, 0, 0], ["Cu", "2d", 0, 0, 0.5], ["Ni", "4l", 0, 0.5, 0.2512], ["F", "4i", 0, 0.319, 0], ["F", "4j", 0, 0.2939, 0.5], ["F", "8o", 0.2014, 0, 0.2828]], "relaxed_in": "r²SCAN+U (U = 2.4 eV on Ni)", "starting_structure": "a calculated one from the Alexandria database"}, "ground_state": {"method": "r²SCAN+U", "program": "dft", "energy_above_hull_meV_per_atom": 20}, "notes_on_the_results": {"notes": ["By their coarse meshes of k-points, the list's energies can be several meV off.", "The crystal's relaxation began in space group P2/m with 12 atoms in the primitive cell, and ended within 0.03 Å of the higher symmetry of space group Cmmm.", "Spins are parallel out to 3.09 Å, and opposed in all of the Ni–Ni pairs at 3.12 Å and in all of the Cu–Ni pairs at 3.63 Å. The spins form alternating (001) layers, 1.6 to 3.1 Å apart. The pairs that F bridges at over 140° are Cu–F–Ni at 3.63 Å (140°), all opposed.", "This is the lowest state found from 19 collinear starts. The list's distances and energies, per Cu or Ni atom, are from rougher runs with fewer k-points, on the structure relaxed from parallel spins. With the two compared states relaxed and with the full k-points, this state lies 120 meV per Cu or Ni atom below parallel spins. The list leaves out further states, from −74 up.", "The crystal has moments on Cu, which has no U, and in our tests on such compounds the gap in r²SCAN+U was typically a third of HSE06's."]}}